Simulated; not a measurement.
{"formula": "Fe3ZnSb8", "space_group": "P2/m", "property": "band gap", "method": {"name": "HSE06, without phonons or spin–orbit coupling", "program": "dft", "known_error": "In our tests HSE06 closed several narrow gaps, of up to 0.3 eV, and an optical one of 0.75 eV. A zero can also be false where the real crystal has a lower symmetry."}, "notes": ["The run keeps the crystal's symmetry, so it could miss a gap that needs orbitals or charges to order.", "The remaining notes are on the crystal's structure and ground state.", "r²SCAN puts the magnetic metals Cr, Fe and Co too low in energy beside many of their compounds, so one that has been made can seem unstable, most of all where that element is among its competing phases.", "r²SCAN can give a metal moments that are too large, or that the real one lacks, and can choose the wrong order."], "values": {"band_gap_eV": 0.0}, "structure": {"cell": {"a": 5.786, "b": 3.441, "c": 13.227, "beta": 90.33}, "sites": [["Fe", "1a", 0, 0, 0], ["Fe", "2n", 0.4904, 0.5, 0.7547], ["Zn", "1c", 0, 0, 0.5], ["Sb", "2m", 0.1946, 0, 0.6918], ["Sb", "2m", 0.2079, 0, 0.1776], ["Sb", "2n", 0.3018, 0.5, 0.9302], ["Sb", "2n", 0.3335, 0.5, 0.4208]], "relaxed_in": "r²SCAN", "starting_structure": "a calculated one, made by putting other elements into a structure from the Materials Project or the Crystallography Open Database and relaxing it with the learned potential PET-OMat"}, "ground_state": {"method": "r²SCAN", "program": "dft", "energy_above_hull_meV_per_atom": 114, "band_gap_eV": 0.0, "band_gap_with_spin_orbit_eV": 0.0, "magnetic_order": "ferrimagnetic"}, "notes_on_the_results": {"notes": ["Neither spin has a gap at the Fermi level in HSE06.", "The remaining notes are on the crystal's structure and ground state.", "Spin–orbit coupling takes the ground state's density of states at the Fermi level from 0.33 to 0.26 per eV per atom."]}, "run_times": {"this_property": ["HSE06 single point with band energies (12 atoms, 70 k-points, bands at 14 k-points, spin-polarised): 2.4 min on 16 vCPUs (AMD EPYC).", "HSE06 single point (12 atoms, 70 k-points, spin-polarised): 2.0 min on 16 vCPUs (AMD EPYC).", "Together these used 70 vCPU-minutes."]}}